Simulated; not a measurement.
{"material": "amorphous Ge₀.₇Hf₀.₃O₂ on monolayer MoTe₂", "family": "amorphous insulators on monolayer channels", "design": {"channel": "MoTe2", "host": "Ge", "guest": "Hf", "share": 0.3, "nitrogen": 0}, "what": "one periodic stack of amorphous Ge₀.₇Hf₀.₃O₂ and monolayer MoTe₂, with two interfaces", "formula": "Hf15Mo12Ge35H8O104Te24", "method": "A stack is periodic, with one perfect trigonal prismatic sheet of 12 formula units between the two faces of a film of the insulator. The film was melted and quenched alone by the learned potential PET-MAD, with every mass set to 25 u, and four hydrogens on each face, which extra anions balance (two H₂O in an oxide). Restraints kept it within 21 Å, the anions apart, and each hydrogen on an anion near its face. That potential, with D3's dispersion, laid the sheet on the film and set the stack's height. Then r²SCAN+rVV10 relaxed its atoms for up to about eight steps at Γ, and r²SCAN at one other k-point lined up the sheet and the film's middle by the potentials at their atoms. The insulator's edges are medians over 6 cells of the glass alone, which PET-MAD quenched and r²SCAN relaxed. They are from PBE0 with 1/ε∞ of exact exchange, in one snapshot of PET-MAD's zero-point and 300 K vibrations. The sheet is cut from the 2H crystal, as r²SCAN+rVV10 relaxes that. Its edges are the free sheet's in HSE06, each moved as spin–orbit coupling moves r²SCAN's. The code is our DFT code, but for the crystal, the spin–orbit shifts and the glass's ε∞, which are VASP's.", "check_against_measurements": {"summary": "This method failed its check, against 20 barriers for holes by photoemission on MoS₂ and WS₂ of one or more layers. A change of insulator was 1.31 eV off (root mean square), where 0.5 was allowed and predicting no change gives 1.28. The values were 1.0 eV off, and the worst, one each of TiO₂ and ZnO, 2.5 eV. Three changes of channel on silica were 0.95 eV off, against 0.57. Six conduction edges by internal photoemission were from 0.4 eV too low to 1.4 eV too high. These figures are from before hydrogen was tethered to the anions in the melt. The channel's gap, which the barrier for electrons subtracts, is unchecked, as are the density, the permittivity and the bonds.", "properties": {}}, "caveats": ["The barriers rest on the dipoles of the film's faces, which the potential and the assumed amount of hydrogen set, and the standard errors leave that out. The potential feels no long-range field, and nothing keeps a film unpolarised. So a stack's barriers are for the film's middle, between faces whose own can differ by 2 eV. An insulator that is grown on a sheet may meet it quite differently, and its screening of the sheet's gap isn't included.", "A stack has a gap if r²SCAN gives it over 0.3 eV at its one k-point. The others are averaged in, and the mean is unsound if they are the majority.", "By our own rule, a cell is partly crystallised if its cations' strongest Bragg peak is over half a perfect crystal's. Glassy ones have 0.15 to 0.4 of it, and some lie between.", "The hybrid's gaps of these glasses can miss those of real films by about 2 eV either way. Silica's is 9.9 eV against a measured 8.9 (Afanas'ev and Stesmans, 2000).", "The quick quench leaves defects in some films, such as molecules of water, or silicon with under four anions."], "this_stack": {"electron_barrier_ev": 0.304, "hole_barrier_ev": 4.908, "r2scan_gap_at_one_k_point_ev": 1.246}, "mean_of_all_stacks": {"electron_barrier_ev": 0.356, "hole_barrier_ev": 4.856, "percent_with_a_gap": 93.75}, "partly_crystallised": false, "strongest_bragg_peak_of_the_cations": 0.24, "closest_pair_across_without_hydrogen": {"atoms": "Te–O", "angstrom": 3.1}, "hydrogens_on_no_anion": 0, "oxygens_with_two_or_more_hydrogens": 0, "quench_ps": 13.8, "structure_from_learned_potential": {"lattice_angstrom": [[12.271, 0.0, 0.0], [-6.135, 10.627, 0.0], [0.0, 0.0, 28.593]], "sites_fractional": [["Mo", 0.1923, 0.6883, 0.0607], ["Te", 0.8567, 0.3526, 0.9988], ["Te", 0.8607, 0.3569, 0.1248], ["Mo", 0.3582, 0.0193, 0.0614], ["Te", 0.0252, 0.6873, 0.9979], ["Te", 0.0254, 0.6881, 0.1236], ["Mo", 0.1924, 0.1871, 0.0611], ["Te", 0.8587, 0.8555, 0.9982], ["Te", 0.8587, 0.8521, 0.1237], ["Mo", 0.3595, 0.5211, 0.0609], ["Te", 0.025, 0.186, 0.9986], ["Te", 0.0267, 0.1885, 0.1246], ["Mo", 0.525, 0.8536, 0.0617], ["Te", 0.1917, 0.52, 0.9983], ["Te", 0.1901, 0.5201, 0.1226], ["Mo", 0.5252, 0.3544, 0.0611], ["Te", 0.1935, 0.0208, 0.9976], ["Te", 0.1914, 0.0198, 0.1239], ["Mo", 0.6925, 0.6866, 0.0602], ["Te", 0.359, 0.3541, 0.9981], ["Te", 0.3585, 0.3546, 0.1239], ["Mo", 0.8601, 0.0213, 0.0625], ["Te", 0.5251, 0.6878, 0.9979], ["Te", 0.5287, 0.6877, 0.1229], ["Mo", 0.6927, 0.1898, 0.0633], ["Te", 0.3605, 0.854, 0.9979], ["Te", 0.3577, 0.8522, 0.1244], ["Mo", 0.8584, 0.5209, 0.061], ["Te", 0.5261, 0.1866, 0.9991], ["Te", 0.5231, 0.1873, 0.1247], ["Mo", 0.026, 0.8547, 0.0606], ["Te", 0.6913, 0.5193, 0.9975], ["Te", 0.692, 0.5207, 0.1236], ["Mo", 0.0239, 0.3529, 0.061], ["Te", 0.6939, 0.0244, 0.0016], ["Te", 0.6919, 0.0201, 0.1252], ["O", 0.0217, 0.5422, 0.7623], ["Ge", 0.1609, 0.6176, 0.645], ["Ge", 0.602, 0.8562, 0.322], ["Ge", 0.5409, 0.6551, 0.4029], ["Ge", 0.7956, 0.7772, 0.3459], ["Ge", 0.528, 0.1508, 0.7625], ["O", 0.3591, 0.5498, 0.7669], ["Ge", 0.3464, 0.6664, 0.2654], ["O", 0.5475, 0.7767, 0.7562], ["O", 0.8417, 0.6335, 0.5836], ["Hf", 0.4708, 0.5427, 0.5193], ["Hf", 0.0947, 0.6801, 0.3986], ["O", 0.4754, 0.2414, 0.6058], ["Hf", 0.5384, 0.4972, 0.6857], ["O", 0.4693, 0.2766, 0.8822], ["O", 0.9135, 0.4894, 0.4934], ["Hf", 0.5908, 0.005, 0.6626], ["O", 0.8439, 0.0634, 0.4902], ["O", 0.1465, 0.7313, 0.8354], ["O", 0.3451, 0.7867, 0.5113], ["O", 0.2845, 0.6482, 0.6077], ["O", 0.5901, 0.1331, 0.5174], ["O", 0.4388, 0.6151, 0.6714], ["O", 0.2435, 0.2135, 0.8117], ["Ge", 0.0612, 0.6945, 0.7787], ["Hf", 0.2255, 0.4157, 0.4266], ["Ge", 0.5343, 0.8454, 0.8601], ["O", 0.2208, 0.2576, 0.4184], ["O", 0.4425, 0.4016, 0.4813], ["O", 0.3832, 0.1655, 0.4471], ["O", 0.3646, 0.6256, 0.2083], ["Ge", 0.245, 0.6311, 0.4968], ["O", 0.0356, 0.5989, 0.3382], ["O", 0.9978, 0.7513, 0.4232], ["O", 0.2696, 0.071, 0.7239], ["O", 0.589, 0.0378, 0.4174], ["O", 0.7213, 0.8245, 0.3041], ["O", 0.5215, 0.1387, 0.7], ["O", 0.6565, 0.9558, 0.8251], ["O", 0.1428, 0.266, 0.2981], ["O", 0.7829, 0.8484, 0.5698], ["Hf", 0.689, 0.4065, 0.3552], ["Ge", 0.1731, 0.0985, 0.6852], ["Ge", 0.3165, 0.8747, 0.814], ["O", 0.8724, 0.8449, 0.7407], ["O", 0.6106, 0.898, 0.9148], ["O", 0.131, 0.8444, 0.7519], ["Ge", 0.5717, 0.2572, 0.6533], ["O", 0.0033, 0.5365, 0.6259], ["O", 0.9399, 0.0837, 0.5855], ["Hf", 0.2893, 0.3584, 0.7681], ["O", 0.9444, 0.3196, 0.7025], ["O", 0.6603, 0.6435, 0.5331], ["O", 0.6642, 0.1772, 0.791], ["Hf", 0.9615, 0.1741, 0.7252], ["O", 0.4461, 0.035, 0.3338], ["O", 0.0584, 0.3356, 0.4746], ["O", 0.6914, 0.044, 0.7199], ["O", 0.428, 0.8652, 0.6871], ["O", 0.1054, 0.7639, 0.5886], ["Ge", 0.528, 0.3601, 0.8299], ["Ge", 0.2846, 0.9638, 0.3426], ["O", 0.3089, 0.9983, 0.5443], ["O", 0.1901, 0.5413, 0.693], ["O", 0.4956, 0.7137, 0.5655], ["O", 0.4843, 0.8028, 0.2794], ["O", 0.9212, 0.2809, 0.5467], ["Ge", 0.0674, 0.5854, 0.2805], ["O", 0.409, 0.8752, 0.8601], ["O", 0.2406, 0.8348, 0.3798], ["O", 0.1265, 0.5452, 0.5373], ["O", 0.4576, 0.4476, 0.8134], ["O", 0.8851, 0.7254, 0.3162], ["Ge", 0.7127, 0.0646, 0.7807], ["O", 0.6811, 0.9424, 0.6261], ["O", 0.6227, 0.5918, 0.7388], ["O", 0.1925, 0.1858, 0.6336], ["O", 0.8187, 0.8133, 0.6455], ["O", 0.1201, 0.1563, 0.7311], ["O", 0.0612, 0.44, 0.2744], ["O", 0.9609, 0.6037, 0.2454], ["O", 0.6653, 0.0175, 0.3263], ["O", 0.1239, 0.2041, 0.532], ["O", 0.6892, 0.45, 0.8403], ["O", 0.7195, 0.4783, 0.2916], ["O", 0.9049, 0.9025, 0.3796], ["O", 0.571, 0.6903, 0.4631], ["O", 0.9135, 0.6711, 0.7969], ["O", 0.4874, 0.2587, 0.7808], ["O", 0.641, 0.3622, 0.4761], ["Ge", 0.8794, 0.7967, 0.7984], ["Ge", 0.1981, 0.9278, 0.5885], ["O", 0.2394, 0.0694, 0.3634], ["O", 0.2845, 0.7606, 0.7672], ["O", 0.9254, 0.6809, 0.6766], ["O", 0.3181, 0.5405, 0.4864], ["Ge", 0.4787, 0.8424, 0.5473], ["Hf", 0.3862, 0.6967, 0.7279], ["O", 0.131, 0.4165, 0.3708], ["Hf", 0.4791, 0.101, 0.57], ["O", 0.7863, 0.6802, 0.2234], ["Ge", 0.9769, 0.19, 0.5163], ["Ge", 0.1595, 0.4114, 0.3122], ["O", 0.5448, 0.7868, 0.3766], ["O", 0.374, 0.475, 0.5789], ["O", 0.1158, 0.3521, 0.761], ["Ge", 0.8296, 0.9611, 0.6243], ["O", 0.479, 0.9391, 0.591], ["O", 0.3148, 0.5369, 0.2999], ["Ge", 0.975, 0.8784, 0.4298], ["O", 0.1708, 0.6067, 0.4421], ["Ge", 0.736, 0.6896, 0.5915], ["O", 0.2659, 0.9792, 0.8329], ["O", 0.6751, 0.2441, 0.3511], ["Ge", 0.5003, 0.325, 0.4474], ["O", 0.489, 0.6914, 0.8523], ["O", 0.8238, 0.4821, 0.4027], ["Ge", 0.9975, 0.4162, 0.5116], ["Hf", 0.7208, 0.8251, 0.5038], ["O", 0.395, 0.5241, 0.3975], ["O", 0.415, 0.9893, 0.7669], ["O", 0.6325, 0.4004, 0.6793], ["O", 0.0081, 0.934, 0.8197], ["O", 0.1104, 0.0102, 0.4497], ["Hf", 0.2877, 0.9089, 0.7035], ["Hf", 0.6869, 0.0928, 0.4751], ["O", 0.2105, 0.9181, 0.2883], ["Ge", 0.9663, 0.658, 0.6193], ["O", 0.085, 0.9706, 0.5742], ["Hf", 0.1781, 0.0408, 0.793], ["Ge", 0.0647, 0.4461, 0.7321], ["O", 0.9087, 0.0493, 0.6748], ["Hf", 0.5583, 0.6454, 0.7952], ["O", 0.6052, 0.5928, 0.6242], ["Ge", 0.7889, 0.3976, 0.4554], ["O", 0.1735, 0.7437, 0.676], ["Ge", 0.2396, 0.1267, 0.4193], ["O", 0.8733, 0.1246, 0.7845], ["O", 0.07, 0.9399, 0.6694], ["O", 0.5374, 0.3732, 0.3892], ["O", 0.3716, 0.3608, 0.7092], ["O", 0.8026, 0.2641, 0.4515], ["Ge", 0.5911, 0.0825, 0.3598], ["Ge", 0.0978, 0.1154, 0.5837], ["Ge", 0.9238, 0.8192, 0.6889], ["O", 0.6728, 0.6501, 0.3777], ["O", 0.6305, 0.1657, 0.6249], ["O", 0.6099, 0.9123, 0.5092], ["O", 0.2233, 0.701, 0.2641], ["Ge", 0.8368, 0.6197, 0.2688], ["O", 0.2981, 0.9873, 0.6382], ["O", 0.8618, 0.8382, 0.4718], ["O", 0.7339, 0.7379, 0.8231], ["Ge", 0.4018, 0.604, 0.6127], ["H", 0.2321, 0.86, 0.2739], ["H", 0.7601, 0.7357, 0.237], ["H", 0.1824, 0.2672, 0.2689], ["H", 0.3804, 0.5562, 0.2094], ["H", 0.7426, 0.5064, 0.816], ["H", 0.6967, 0.957, 0.9067], ["H", 0.1113, 0.7683, 0.8561], ["H", 0.5368, 0.2714, 0.8973]]}, "structure_after_r2scan": {"lattice_angstrom": [[12.271, 0.0, 0.0], [-6.135, 10.627, 0.0], [0.0, 0.0, 28.593]], "sites_fractional": [["Mo", 0.2539, 0.7138, 0.0626], ["Te", 0.9204, 0.3792, 0.9986], ["Te", 0.9214, 0.3804, 0.1261], ["Mo", 0.4221, 0.0459, 0.0619], ["Te", 0.0886, 0.7133, 0.999], ["Te", 0.0877, 0.7126, 0.1255], ["Mo", 0.2555, 0.2154, 0.0623], ["Te", 0.9214, 0.8796, 0.999], ["Te", 0.9216, 0.8784, 0.1257], ["Mo", 0.4215, 0.5453, 0.0626], ["Te", 0.0879, 0.2118, 0.9991], ["Te", 0.0887, 0.2133, 0.1257], ["Mo", 0.5859, 0.8789, 0.0623], ["Te", 0.2533, 0.5451, 0.0001], ["Te", 0.2508, 0.5431, 0.1243], ["Mo", 0.5849, 0.3775, 0.0618], ["Te", 0.2545, 0.0468, 0.9996], ["Te", 0.2549, 0.0464, 0.1245], ["Mo", 0.7552, 0.7141, 0.0622], ["Te", 0.4204, 0.3805, 0.9987], ["Te", 0.4217, 0.3802, 0.1259], ["Mo", 0.9245, 0.046, 0.063], ["Te", 0.5872, 0.7127, 0.9994], ["Te", 0.5888, 0.7137, 0.1246], ["Mo", 0.7554, 0.2167, 0.0627], ["Te", 0.4196, 0.8782, 0.9994], ["Te", 0.4207, 0.8803, 0.1254], ["Mo", 0.9234, 0.5458, 0.062], ["Te", 0.5879, 0.2126, 0.9989], ["Te", 0.5867, 0.2129, 0.1253], ["Mo", 0.0866, 0.8781, 0.0622], ["Te", 0.7546, 0.546, 0.9997], ["Te", 0.7542, 0.5442, 0.1237], ["Mo", 0.0838, 0.376, 0.0621], ["Te", 0.7576, 0.0487, 0.0017], ["Te", 0.755, 0.0471, 0.1248], ["O", 0.0085, 0.5353, 0.7605], ["Ge", 0.1518, 0.611, 0.6444], ["Ge", 0.5787, 0.8506, 0.3292], ["Ge", 0.5339, 0.6466, 0.4039], ["Ge", 0.7728, 0.7704, 0.3427], ["Ge", 0.5118, 0.1454, 0.7614], ["O", 0.3435, 0.5462, 0.7687], ["Ge", 0.3279, 0.6573, 0.2688], ["O", 0.5369, 0.7693, 0.7552], ["O", 0.8263, 0.6197, 0.586], ["Hf", 0.4548, 0.5272, 0.5197], ["Hf", 0.0876, 0.6796, 0.396], ["O", 0.4626, 0.2324, 0.6032], ["Hf", 0.5205, 0.4869, 0.6873], ["O", 0.4482, 0.2583, 0.8795], ["O", 0.8935, 0.4819, 0.4972], ["Hf", 0.5812, 0.9983, 0.662], ["O", 0.8437, 0.0672, 0.4871], ["O", 0.1339, 0.7226, 0.8326], ["O", 0.3426, 0.7815, 0.5091], ["O", 0.275, 0.6405, 0.607], ["O", 0.5845, 0.122, 0.5171], ["O", 0.4246, 0.6061, 0.6722], ["O", 0.2285, 0.2078, 0.8119], ["Ge", 0.0463, 0.6872, 0.777], ["Hf", 0.2136, 0.4151, 0.424], ["Ge", 0.5231, 0.8467, 0.8617], ["O", 0.2096, 0.2577, 0.4138], ["O", 0.422, 0.3868, 0.481], ["O", 0.3569, 0.1522, 0.4456], ["O", 0.4005, 0.6783, 0.2146], ["Ge", 0.2366, 0.6271, 0.4948], ["O", 0.0192, 0.5992, 0.3365], ["O", 0.9952, 0.7579, 0.4183], ["O", 0.2556, 0.064, 0.7227], ["O", 0.5833, 0.0382, 0.4171], ["O", 0.688, 0.8138, 0.3043], ["O", 0.5029, 0.1279, 0.6988], ["O", 0.6402, 0.95, 0.8229], ["O", 0.0968, 0.2427, 0.3026], ["O", 0.7704, 0.8343, 0.57], ["Hf", 0.6782, 0.4086, 0.3575], ["Ge", 0.1559, 0.0902, 0.6852], ["Ge", 0.3025, 0.8688, 0.8129], ["O", 0.8597, 0.8375, 0.7406], ["O", 0.5961, 0.9068, 0.9155], ["O", 0.1135, 0.8353, 0.7487], ["Ge", 0.5533, 0.2459, 0.6522], ["O", 0.9948, 0.5316, 0.6247], ["O", 0.9263, 0.071, 0.5843], ["Hf", 0.276, 0.3559, 0.7704], ["O", 0.9291, 0.3116, 0.7011], ["O", 0.6439, 0.6266, 0.5353], ["O", 0.6507, 0.1738, 0.7882], ["Hf", 0.9429, 0.1643, 0.7245], ["O", 0.4365, 0.0589, 0.3399], ["O", 0.0508, 0.3378, 0.4737], ["O", 0.6883, 0.0429, 0.7183], ["O", 0.4192, 0.8597, 0.6865], ["O", 0.09, 0.76, 0.5868], ["Ge", 0.5133, 0.3521, 0.8303], ["Ge", 0.2742, 0.9614, 0.3415], ["O", 0.3008, 0.9863, 0.5427], ["O", 0.1772, 0.5327, 0.6924], ["O", 0.4866, 0.7057, 0.5656], ["O", 0.427, 0.7797, 0.3064], ["O", 0.9181, 0.2794, 0.5471], ["Ge", 0.0434, 0.5762, 0.2784], ["O", 0.3928, 0.8685, 0.8589], ["O", 0.2361, 0.8299, 0.3766], ["O", 0.1167, 0.5468, 0.5353], ["O", 0.4433, 0.4417, 0.8148], ["O", 0.8671, 0.7302, 0.3103], ["Ge", 0.6996, 0.0613, 0.7801], ["O", 0.6698, 0.934, 0.6256], ["O", 0.6047, 0.58, 0.7401], ["O", 0.1776, 0.1808, 0.6345], ["O", 0.8042, 0.8022, 0.6465], ["O", 0.096, 0.1364, 0.7324], ["O", 0.0238, 0.4245, 0.2753], ["O", 0.9413, 0.6023, 0.2439], ["O", 0.6399, 0.0116, 0.3248], ["O", 0.1169, 0.2067, 0.5333], ["O", 0.6741, 0.4433, 0.8409], ["O", 0.7087, 0.4743, 0.2939], ["O", 0.878, 0.8935, 0.3783], ["O", 0.5589, 0.6691, 0.4648], ["O", 0.8995, 0.6638, 0.796], ["O", 0.4748, 0.2564, 0.7791], ["O", 0.6188, 0.3447, 0.4767], ["Ge", 0.8657, 0.7892, 0.7987], ["Ge", 0.1896, 0.9229, 0.5873], ["O", 0.2059, 0.0474, 0.363], ["O", 0.2714, 0.7573, 0.7646], ["O", 0.9164, 0.6741, 0.6772], ["O", 0.3075, 0.5341, 0.4858], ["Ge", 0.4738, 0.8357, 0.5461], ["Hf", 0.3753, 0.6919, 0.7281], ["O", 0.1183, 0.4186, 0.3698], ["Hf", 0.4703, 0.0922, 0.5682], ["O", 0.7369, 0.6493, 0.223], ["Ge", 0.9736, 0.1926, 0.5138], ["Ge", 0.1262, 0.3955, 0.3102], ["O", 0.5652, 0.7972, 0.3873], ["O", 0.3596, 0.4655, 0.5799], ["O", 0.1011, 0.3432, 0.7592], ["Ge", 0.8178, 0.9501, 0.6237], ["O", 0.4712, 0.9314, 0.5896], ["O", 0.2805, 0.5087, 0.2925], ["Ge", 0.9573, 0.8745, 0.4267], ["O", 0.1632, 0.6046, 0.4401], ["Ge", 0.7219, 0.6772, 0.5935], ["O", 0.2512, 0.9738, 0.8287], ["O", 0.674, 0.2498, 0.3543], ["Ge", 0.4794, 0.3095, 0.4469], ["O", 0.4805, 0.693, 0.8529], ["O", 0.809, 0.4827, 0.4066], ["Ge", 0.9856, 0.4147, 0.512], ["Hf", 0.7066, 0.8056, 0.5042], ["O", 0.3835, 0.5263, 0.3951], ["O", 0.4044, 0.983, 0.7659], ["O", 0.612, 0.388, 0.6788], ["O", 0.9927, 0.9263, 0.82], ["O", 0.0817, 0.0145, 0.4478], ["Hf", 0.2773, 0.9032, 0.7031], ["Hf", 0.6838, 0.0872, 0.4739], ["O", 0.2125, 0.9207, 0.2854], ["Ge", 0.9571, 0.653, 0.6197], ["O", 0.0835, 0.973, 0.5712], ["Hf", 0.1604, 0.0364, 0.7919], ["Ge", 0.0501, 0.4378, 0.7307], ["O", 0.8973, 0.0415, 0.6735], ["Hf", 0.5437, 0.64, 0.7972], ["O", 0.5895, 0.5851, 0.6261], ["Ge", 0.7719, 0.3913, 0.4576], ["O", 0.1654, 0.7397, 0.6735], ["Ge", 0.2164, 0.1199, 0.4165], ["O", 0.8605, 0.1224, 0.7849], ["O", 0.0557, 0.933, 0.6669], ["O", 0.5204, 0.3646, 0.3899], ["O", 0.352, 0.353, 0.711], ["O", 0.7944, 0.2631, 0.4533], ["Ge", 0.5815, 0.0879, 0.3604], ["Ge", 0.0861, 0.1115, 0.5837], ["Ge", 0.9136, 0.8121, 0.6893], ["O", 0.6585, 0.6353, 0.3752], ["O", 0.6172, 0.1577, 0.6245], ["O", 0.6072, 0.9039, 0.5088], ["O", 0.1991, 0.6817, 0.2601], ["Ge", 0.8137, 0.6132, 0.2664], ["O", 0.2891, 0.9811, 0.6369], ["O", 0.846, 0.8221, 0.4705], ["O", 0.72, 0.7297, 0.823], ["Ge", 0.3927, 0.5973, 0.6129], ["H", 0.2298, 0.8593, 0.2709], ["H", 0.7585, 0.7366, 0.2248], ["H", 0.0808, 0.2163, 0.2704], ["H", 0.477, 0.6746, 0.2151], ["H", 0.727, 0.5, 0.8165], ["H", 0.681, 0.9741, 0.9098], ["H", 0.0945, 0.7467, 0.8568], ["H", 0.5132, 0.2698, 0.9015]]}, "definitions": "The barrier for holes is the channel's valence edge less the insulator's, and that for electrons is the insulator's conduction edge less the channel's. By our own rule, the glass's valence edge passes over one filled level for every 20 anions, which in oxides usually puts it 0.2 to 0.7 eV under the highest, and with nitrogen can put it further. Its conduction edge passes over up to as many empty levels that are spread over fewer than ten atoms.", "run_times": ["r²SCAN and HSE06 on the channel in our DFT code, 2 runs (3 to 12 atoms): 17 to 235 s each on 16 vCPUs (AMD EPYC, Intel Xeon).", "melt, quench and vibrations of the glass with PET-MAD, 6 runs (111 atoms): 2,242 to 2,909 s each on 4 vCPUs (AMD EPYC).", "r²SCAN relaxation of the glass in our DFT code, 6 runs (111 atoms): 162 to 898 s each on 16 vCPUs (AMD EPYC).", "levels of the glass in our DFT code, once with HSE06 and twice with dielectric-dependent PBE0, 6 runs (111 atoms): 508 to 974 s each on 16 vCPUs (AMD EPYC).", "melt and quench of the film with PET-MAD, 16 runs (162 atoms): 1,627 to 1,963 s each on 4 vCPUs (AMD EPYC, Intel Xeon).", "relaxation of the sheet on the film with PET-MAD and D3, 16 runs (198 atoms): 439 to 811 s each on 4 vCPUs (AMD EPYC, Intel Xeon).", "r²SCAN+rVV10 relaxation of the stack in our DFT code, 16 runs (198 atoms): 137 to 409 s each on 16 vCPUs (AMD EPYC)."]}